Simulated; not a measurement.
{"formula": "AgHgSBr", "space_group": "Pmma", "property": "band gap under pressure", "method": {"name": "r²SCAN+rVV10, from cells of slightly less and more volume with the shape and atoms relaxed, at 0 K", "program": "dft", "known_error": "In our tests of r²SCAN on nine mostly stiff crystals without moments, the gap's dE/d ln V was on average 1.0 eV from the measured one and its dE/dP 7 meV per GPa, though a soft crystal's error per GPa can be many times that."}, "notes": ["The slopes leave out spin–orbit coupling, which can change them.", "The remaining notes are on the crystal's structure and ground state.", "A real form can lie above another if it is made at high pressure or temperature. DFT can also misrank two forms, as r²SCAN puts rutile above anatase, and hcp Co above bcc.", "r²SCAN+rVV10 puts Cu's and Ag's filled d levels too high, so such a compound's gap is typically 0.6 to 1.1 eV too narrow, and can close."], "caution": "Some of these results are doubtful; see the notes after them.", "values": {"gap_slope_with_pressure_meV_per_GPa": -32.1, "gap_slope_with_log_volume_eV": 0.79, "least_direct_gap_slope_with_log_volume_eV": null, "hydrostatic_bulk_modulus_GPa": 24.7}, "structure": {"cell": {"a": 9.209, "b": 4.711, "c": 9.61}, "sites": [["Ag", "4i", 0.0864, 0, 0.2898], ["Hg", "2b", 0, 0.5, 0], ["Hg", "2f", 0.25, 0.5, 0.7277], ["S", "4j", -0.008, 0.5, 0.7521], ["Br", "2e", 0.25, 0, 0.0109], ["Br", "2e", 0.25, 0, 0.5259]], "relaxed_in": "r²SCAN+rVV10", "starting_structure": "a measured one from the Crystallography Open Database"}, "ground_state": {"method": "r²SCAN+rVV10", "program": "dft", "energy_above_hull_meV_per_atom": 10, "band_gap_eV": 1.6, "band_gap_with_spin_orbit_eV": 1.6, "magnetic_order": "none"}, "notes_on_the_results": {"notes": ["With 2% less and more volume (steps of 0.02 in ln V), and the shape and atoms relaxed, the pressure changes by +0.48 and −0.51 GPa, which is a bulk modulus of 24.7 GPa. Each 1% of volume changes a by 1.16%, b by −0.28% and c by 0.12%.", "The r²SCAN+rVV10 gap changes by −19 meV when squeezed and by +13 meV when stretched, so dE/d ln V is 0.79 eV and dE/dP is −32.1 meV per GPa.", "The least direct gap changes by +46 meV when squeezed and by −87 meV when stretched. Those make no single slope. The squeezed side alone gives a dE/d ln V of −2.32 eV and the stretched side −4.37, and neither counts as a result.", "Its elastic constants didn't settle whether the structure is mechanically stable, and these results are for it with its symmetry kept.", "A slope of under 1 eV in the volume is within the method's error, so even its sign is unsure.", "The remaining notes are on the crystal's structure and ground state.", "The crystal lies 10 meV per atom above another structure of this formula, one from our own calculations in space group Pbam."]}, "run_times": {"this_property": ["r²SCAN+rVV10 relaxation in a fixed cell, 8 runs (16 atoms, 90 k-points): from 11 s (1 step) to 32 s (4 steps) on 16 vCPUs, summing to 2.7 min.", "r²SCAN+rVV10 single point with band energies, 3 runs (16 atoms, 24 k-points): from 10 s (bands at 55 k-points) to 17 s (bands at 67 k-points) on 16 vCPUs, summing to 40 s.", "Together these used 54 vCPU-minutes."]}}